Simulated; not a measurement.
{"formula": "K3LiPa3Se8", "space_group": "R-3m", "property": "magnetic ground state among collinear orders", "method": {"name": "r²SCAN+rVV10", "program": "dft", "known_error": "On compounds of Ce, Yb and the actinides in our tests, it told rightly whether a magnet has a net moment or is an antiferromagnet in 29 of 41, and gave moments to 30 of 43 that have no magnetic order. Its competing phases and elements may have used any of our builds. Put on one zero, their energies agreed within 0.13 meV per atom in nine of ten, but about one magnetic run in fifty ended in another state."}, "notes": ["The moments are spins alone, and a site's is that within a sphere whose radius is about 0.4 of its atom's shortest bond.", "A label such as Se2 counts that element's sites, in the structure's order.", "The values with spin–orbit coupling rest on a further run, with no atom moved and the spins started along c. All the others leave it out.", "Few compounds of Pa have been made, so a missing competing phase is likelier than usual.", "A partly filled 5f shell has several states in r²SCAN, and a calculation can end in one that is up to 0.1 eV per atom above the lowest, with another gap and another ranking of the magnetic orders.", "The moments on protactinium are the spins alone, without the orbital moment, which opposes the spin and is usually as large or larger. The real moments on protactinium, and their order, may be quite different, or they may vanish.", "r²SCAN puts the filled 5f levels of protactinium too high and the empty ones too low, so the real gap may be much wider than r²SCAN's.", "With spin–orbit coupling a gap in r²SCAN+rVV10 is usually too narrow, so it needn't be nearer the real one than the gap without."], "caution": "Some of these results are doubtful; see the notes after them.", "structure": {"cell": {"a": 8.405, "c": 22.699}, "sites": [["K", "9d", 0.5, 0, 0.5], ["Li", "3a", 0, 0, 0], ["Pa", "9e", 0.5, 0, 0], ["Se", "6c", 0, 0, 0.2615], ["Se", "18h", 0.1621, 0.8379, 0.5992]], "relaxed_in": "r²SCAN+rVV10", "starting_structure": "a calculated one from the Alexandria database"}, "values": {"magnetic_order": "ferromagnetic", "kind_of_order_is_decided_in_this_method": false, "net_moment_μB_per_formula_unit": 3.0, "magnetisation_T": 0.076, "site_moments_μB": {"Pa": 0.95, "Se2": -0.03}, "with_spin_orbit": {"sizes_of_spin_moments_μB": {"Pa": 0.86}, "net_spin_moment_μB_per_formula_unit": 2.78}, "without_it_on_the_same_k_points": {"sizes_of_spin_moments_μB": {"Pa": 0.95}, "net_spin_moment_μB_per_formula_unit": 3.0}, "list_of_orders": [{"order": "parallel spins", "energy_meV_per_magnetic_atom": 0}, {"order": "spins opposed in none of the Pa–Pa pairs at 4.20 Å and all at 7.95 Å", "energy_meV_per_magnetic_atom": 0.1}, {"order": "spins opposed in 2/3 of the Pa–Pa pairs at 4.20 Å and 1/3 at 7.95 Å", "energy_meV_per_magnetic_atom": 2.2}, {"order": "spins opposed in 2/3 of the Pa–Pa pairs at 4.20 Å and 2/3 at 7.95 Å", "energy_meV_per_magnetic_atom": 2.8}]}, "ground_state": {"method": "r²SCAN+rVV10", "program": "dft", "energy_above_hull_meV_per_atom": 59}, "notes_on_the_results": {"notes": ["By their coarse meshes of k-points, the list's energies can be several meV off.", "The magnetic order is undecided, since the lowest states are too close to rank with confidence. One of them has opposed spins and no net moment, and the values are for another.", "This is the lowest state found from five collinear starts. The list's distances and energies, per Pa, are from rougher runs with fewer k-points, on the structure relaxed from parallel spins. With the full k-points, and relaxed only where that promised a gain, the best other state lies 0.1 meV per Pa higher. In the rougher runs, an opposed order at +2.2 meV per Pa has a gap in r²SCAN+rVV10 that is 0.08 eV wider than parallel spins'. The list leaves out the state without moments, which lies at +396.", "A run with spin–orbit coupling can settle in several states, so it was started both afresh and from the saved density of a run without the coupling. The start from the density gives the values with the coupling, since it ended 23 meV per Pa atom below the fresh start, which had a gap of 0.16 eV. These starts can't rule out a still lower state. Each run that read the density was on the DFT code, and its time includes a repeat of the run that saved it."]}}